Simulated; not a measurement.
{"formula": "CsOs2O6", "space_group": "Fd-3m", "property": "relaxed structure and ground state", "method": {"name": "SCAN", "program": "VASP 6.6.1", "in_general": "The crystal is relaxed with density functional theory in VASP, a plane-wave PAW code, using SCAN, a meta-GGA functional, with spin. DFT starts from a learned potential's guess (PET-MAD or PET-OMat) where that lies near the starting structure, and from the starting structure too where the guess goes far. A few collinear magnetic orders are tried wherever a moment survives, and the relaxation keeps the starting symmetry unless such an order lowers it. All this is at 0 K, for perfectly ordered crystals, without zero-point energy, spin–orbit coupling, a Hubbard U or long-range dispersion forces. VASP gives the energies, forces and stresses, and our own optimiser moves the atoms and the cell, with the stress corrected for the finite cutoff.", "caveats": ["The ground state's runs didn't search the filling of the open d or f shell, so a state of lower energy, perhaps with a gap, may have been missed."]}, "caution": "Some of these results are doubtful; see the notes after them.", "values": {"volume_Å3_per_atom": 14.41, "density_g_per_cm3": 7.8, "formation_energy_eV_per_atom": -1.351, "band_gap_eV": 0.0, "magnetic_order": "antiferromagnetic", "net_spin_moment_μB_per_formula_unit": 0.0, "largest_atomic_spin_moment_μB": 0.6}, "structure": {"origin_choice": 2, "cell": {"a": 10.123}, "sites": [["Cs", "8a", 0.125, 0.125, 0.125], ["Os", "16d", 0.5, 0.5, 0.5], ["O", "48f", 0.4354, 0.125, 0.125]], "relaxed_in": "SCAN", "starting_structure": "a calculated one from the Materials Project", "before_relaxation": {"space_group": "Fd-3m", "origin_choice": 2, "cell": {"a": 10.191}, "sites": [["Cs", "8a", 0.125, 0.125, 0.125], ["Os", "16d", 0.5, 0.5, 0.5], ["O", "48f", 0.436, 0.125, 0.125]]}}, "notes_on_the_results": {"notes": ["Relaxed CsOs₂O₆: space group Fd-3m, 18 atoms in the primitive cell, 14.41 Å³ per atom, 7.80 g/cm³", "Neighbours: Cs has 18 O (6 at 3.14 and 12 at 3.63 Å). Os has 6 O at 1.91 Å [OsO₆ octahedron]. O has 2 Os at 1.91 Å (140° apart) and 3 Cs (1 at 3.14 and 2 at 3.63 Å). The shortest Os–Os distance is 3.58 Å.", "Formation energy: −1.351 eV per atom, from bcc Cs (space group Im-3m), hcp Os (space group P6_3/mmc) and O₂ molecules.", "Magnetism: antiferromagnetic, with no net moment. Spins are opposed in 2/3 of the Os–Os pairs at 3.58 Å. The spins form (210) layers 1.1 Å apart, two up and two down. The moments within atomic spheres, whose radii are about 0.4 of each atom's shortest bond and so grow with it, are Os ±0.60; O ±0.05 and 0.00 μB.", "This is the lowest state found from 15 collinear starts. On the structure relaxed from parallel spins, rougher runs with fewer k-points give the states these energies in meV per Os, by the share of Os–Os pairs that are opposed: this order (2/3 at 3.58 Å and 1/3 at 6.20 Å), −91; 2/3 at 3.58 Å and 2/3 at 6.20 Å (0.8 μB on Os), −83; 1/3 at 3.58 Å and 2/3 at 6.20 Å, −65; half at 3.58 Å and half at 6.20 Å (0.8 μB on Os), −53; parallel (0.2 μB on Os), 0. With each relaxed and with the full k-points, this state lies 73 meV per Os below the state without moments. The list leaves out the state without moments, which lies at −48.", "This order shifts atoms by up to 0.07 Å, which is averaged out in the structure above.", "Band gap (SCAN): none, as the valence and conduction bands overlap, by at least 0.13 eV. The density of states at the Fermi level, averaged over about 0.1 eV, is 0.22 per eV per atom."]}, "run_times": {"this_calculation": ["VASP, SCAN single point, 10 runs (18 atoms, light settings): from 2.9 min (4×4×4 k-mesh) to 43 min (3×3×3 k-mesh, spin-polarised) on 4 vCPUs, summing to 2.7 h.", "VASP, SCAN single point, 14 runs (spin-polarised): from 3.5 min (18 atoms, 4×4×4 k-mesh, light settings) to 2.3 h (36 atoms, 32 k-points, light settings) on 16 vCPUs, summing to 6.9 h.", "The learned potential PET-OMat, finite-difference Hessian to precondition DFT's relaxation, 5 runs: from 8 s to 12 s (both of those: 18 atoms) on 4 vCPUs, summing to 49 s.", "VASP, SCAN relaxation, 6 runs (spin-polarised): from 50 min (18 atoms, 6×6×6 k-mesh, 3 steps) to 2.2 h (36 atoms, 36 k-points, 7 steps) on 16 vCPUs, summing to 8.3 h.", "VASP, SCAN single point with band energies (36 atoms, 96 k-points, bands at 140 k-points, spin-polarised): 3.1 h on 16 vCPUs (AMD EPYC).", "Together these used 303 vCPU-hours."]}}